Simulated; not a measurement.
{"formula": "Nb3SBrCl6", "space_group": "P3m1", "property": "spin–orbit splittings at the band edges", "method": {"name": "r²SCAN with spin–orbit coupling", "program": "dft", "known_error": "In our tests on 11 semiconductors with no atom heavier than tellurium, r²SCAN's split-off energies were typically 5% under the measured ones (in Carrier and Wei, arXiv:cond-mat/0403409), while its gaps are usually too narrow, and its spin splittings have had only one test against measurement (Sakano et al., arXiv:1205.3005)."}, "notes": ["The bands, and so the gap, were made self-consistent with spin–orbit coupling, with no atom moved."], "caution": "The crystal's structure or ground state is in some doubt; see the notes after the results.", "structure": {"cell": {"a": 6.861, "c": 6.086}, "sites": [["Nb", "3d", 0.1375, 0.8625, 0], ["S", "1a", 0, 0, 0.287], ["Br", "1b", "1/3", "2/3", 0.7493], ["Cl", "3d", 0.5002, 0.4998, 0.2174], ["Cl", "3d", 0.8326, 0.1674, 0.7439]], "relaxed_in": "r²SCAN+rVV10", "starting_structure": "a calculated one from the Open Quantum Materials Database"}, "values": {"r²SCAN_gap_without_the_coupling_eV": 1.02, "r²SCAN_gap_with_the_coupling_eV": 1.02, "valence_top_at": "M", "conduction_bottom_at": "M", "valence_spin_splitting_meV": 0, "valence_spin_splitting_coefficient_α_eV_Å": "under 0.05", "conduction_spin_splitting_meV": 0, "conduction_spin_splitting_coefficient_α_eV_Å": "under 0.05"}, "ground_state": {"method": "r²SCAN+rVV10", "program": "dft", "energy_above_hull_meV_per_atom": 0, "magnetic_order": "none"}, "notes_on_the_results": {"notes": ["Without the coupling, neither edge is a threefold level that lies clear of the other bands, so no split-off energy is given.", "Spins at the valence edge: the band's two branches lie within 1 meV of each other. Near M they have no splitting that is linear in k, or one with a coefficient under 0.05 eV Å. The fit gives about 0.031, which is too small to be resolved here.", "Spins at the conduction edge: the band's two branches lie within 1 meV of each other. Near M they have no splitting that is linear in k, or one with a coefficient under 0.05 eV Å. The fit gives about 0.038, which is too small to be resolved here.", "The remaining notes are on the crystal's structure and ground state.", "At its size, the gap in r²SCAN+rVV10 is typically 20 to 40% too narrow, by our tests, and can be under half the real one."]}, "run_times": {"this_property": ["r²SCAN single point, 2 runs (11 atoms): 8 s (48 k-points) and 9 s (180 k-points) on 4 vCPUs.", "r²SCAN single point with band energies, 3 runs (11 atoms, 48 k-points): from 8 s (bands at 19 k-points) to 17 s (bands at 54 k-points) on 4 vCPUs, summing to 38 s.", "r²SCAN+SOC single point with band energies (11 atoms, 48 k-points, with a search for the band edges over many further k-points): 20 s on 16 vCPUs (AMD EPYC).", "Together these used 9.0 vCPU-minutes."]}}